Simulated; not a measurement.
{"molecule": "LaBr2(NH2)", "what": "The cross section and rate for the ionisation of amidodibromolanthanum by electrons, with its polarisability, in the gas", "formula": "H2Br2LaN", "ligands": {"NH2": "amido"}, "about": "Each species is calculated as one molecule in vacuum, in its lowest form found. Molecules are chosen to fill series, and some have never been made.", "series": ["The ions of MBr2(NH2), in the gas", "The ions of La(NH2)X2, in the gas", "The ions of LaBr₃₋ₙ(NH2)ₙ, in the gas"], "method": {"structure": "The lowest form found of the neutral, a singlet, from starts that the learned potential OrbMol-v2 proposed. It was relaxed in ωB97X-D3(BJ), in PySCF.", "cross_section": "The binary-encounter-Bethe (BEB) model of Kim and Rudd (Phys. Rev. A 50, 3954), a formula with no fitted constant, on the binding and kinetic energies of Hartree–Fock orbitals from PySCF 2.15.1. Those are in def2-TZVP. The level with the largest share (83%) of the orbital that ωB97X-D3(BJ)'s ion lacks is moved to ωB97M-V's vertical ionisation energy, as is any that lies above that, and the others keep Hartree–Fock's energies, which are often too deep. The rates depend strongly on those levels, so they're rougher than the peak. It's the total over all the ions that a collision gives, but leaves out excitation followed by autoionisation. Orbitals of like energies are listed together. Atoms beyond Ne have that basis uncontracted, and SBKJC core potentials, after Huo and Kim (Chem. Phys. Lett. 319, 576). Ionisation from those cores is left out.", "on_G₀W₀'s_levels": "The same sum, on ωB97X-D3(BJ)'s orbitals in that basis, with their binding energies from PySCF's G₀W₀ (density-fitted, by analytic continuation), and with no level moved. Each estimates a band of the photoelectron spectrum, without spin–orbit coupling, though beyond about 20 eV a real band often breaks up into satellites. Levels that DFT puts deeper than 40 eV only keep DFT's energies, and are marked so. A level's make-up is Löwdin's, in the free atoms' orbitals.", "dipole_and_polarisability": "ωB97M-V without its VV10 term, in PySCF, with all electrons in x2c-TZVPPall and diffuse functions. The polarisability is the electronic part alone, from the dipole in small static fields."}, "checks_against_measurements": ["On 1 measured peak cross section of a transition metal's compound, BEB on Hartree–Fock's levels is off by 0.30 Å² (2.0%), but that is too few to judge. BEB on G₀W₀'s levels is off by 9.7%.", "The rates, and the cross sections away from the peak, aren't checked.", "On 23 measured first photoelectron bands of transition metals' compounds (mostly closed shells), G₀W₀ is off by a mean of 0.25 eV (2.6%) and at most 0.7 eV, which passes the limit of 5% that was set beforehand. Their deeper levels aren't checked.", "On 16 measured polarisabilities (of hydrides, halides, three metallocenes and OsO4), ωB97M-V is off by a mean of 0.31 Å³ (3.6%), which passes the limit of 6% that was set beforehand, as do its trends. It had no case like this one, so this counts as unchecked."], "vertical_ionisation_energy_eV": {"ωB97M-V": 9.65, "PBE0-D3(BJ)": 9.32, "r²SCAN-D4": 9.07, "B2GP-PLYP-D3(BJ)": 9.59, "CCSD(T)": 9.66}, "Hartree–Fock_orbitals_[binding_eV,kinetic_eV,electrons]": [[10.6, 31.2, 2, "moved to the ionisation energy"], [10.8, 18.3, 4], [11.0, 21.7, 2], [11.1, 16.4, 2], [11.3, 18.9, 2], [11.9, 18.3, 2], [13.7, 40.4, 2], [17.1, 34.4, 2], [25.9, 18.0, 2], [26.5, 18.1, 2], [27.9, 31.4, 2], [28.9, 24.4, 2], [29.7, 19.5, 2], [31.1, 37.2, 2], [49.7, 17.0, 2], [422.5, 601.9, 2]], "BEB_cross_section_Å²": {"10 eV": 0.0496, "12 eV": 1.09, "15 eV": 3.98, "20 eV": 7.89, "30 eV": 12.3, "50 eV": 15.5, "70 eV": 15.8, "100 eV": 15.0, "200 eV": 11.4, "500 eV": 6.45, "1000 eV": 3.85}, "its_peak": {"eV": 64, "Å²": 15.9}, "BEB_rate_coefficient_for_Maxwellian_electrons_m³_per_s": {"kT = 2 eV": {"value": 6e-16, "with_the_methods'_highest_and_lowest_ionisation_energies": [6e-16, 6.7e-16]}, "kT = 3 eV": {"value": 4.7e-15, "with_the_methods'_highest_and_lowest_ionisation_energies": [4.7e-15, 5.1e-15]}, "kT = 5 eV": {"value": 2.8e-14, "with_the_methods'_highest_and_lowest_ionisation_energies": [2.8e-14, 3e-14]}, "kT = 10 eV": {"value": 1.3e-13, "with_the_methods'_highest_and_lowest_ionisation_energies": [1.3e-13, 1.3e-13]}}, "on_G₀W₀'s_levels": {"G₀W₀_levels_[binding_eV,kinetic_eV,electrons,make-up]": [[9.8, 35.1, 2, "79% N 2p"], [10.3, 18.8, 6, "91% Br 4p"], [10.5, 16.6, 2, "88% Br 4p"], [10.7, 19.0, 2, "86% Br 4p"], [11.2, 18.4, 2, "84% Br 4p"], [12.4, 40.7, 2, "63% N 2p"], [16.0, 35.2, 2, "64% N 2p, 32% H 1s"], [22.4, 16.8, 4, "80% Br 4s"], [24.9, 41.8, 2, "38% N 2s, 21% H 1s"], [26.7, 21.0, 2, "84% La 5p"], [26.7, 24.5, 2, "99% La 5p"], [27.3, 29.4, 2, "66% La 5p, 21% N 2s"], [44.8, 17.3, 2, "98% La 5s", "DFT's"], [391.4, 601.4, 2, "100% N 1s", "DFT's"]], "BEB_cross_section_Å²": {"10 eV": 0.0271, "12 eV": 1.72, "15 eV": 4.97, "20 eV": 9.16, "30 eV": 14.0, "50 eV": 17.4, "70 eV": 17.6, "100 eV": 16.5, "200 eV": 12.4, "500 eV": 6.99, "1000 eV": 4.17}, "its_peak": {"eV": 62, "Å²": 17.7}, "BEB_rate_coefficient_for_Maxwellian_electrons_m³_per_s": {"kT = 2 eV": 8e-16, "kT = 3 eV": 6e-15, "kT = 5 eV": 3.4e-14, "kT = 10 eV": 1.5e-13}, "agreement": "Its first level, at 9.79 eV, is 1% above ωB97M-V's vertical ionisation energy without its spin–orbit shift. Its peak is 11% above that on Hartree–Fock's levels, and its rate at kT = 3 eV is 26% above theirs."}, "in_ωB97M-V": {"dipole_moment_D": 2.97, "mean_polarisability_Å³": 15.0}, "atoms_in_ωB97X-D3(BJ)_Å": "La 0.000 0.000 0.000; Br 0.236 -2.754 -0.028; Br 0.215 1.756 -2.125; N -0.368 0.930 2.020; H -0.472 1.919 2.224; H -0.455 0.440 2.904", "run_times": ["ωB97X-D3(BJ) relaxations of a neutral species, with its vibrations, and its single points in four functionals and with spin–orbit coupling, and its ions at that structure, its Hartree–Fock orbitals and its dipole in small fields, in PySCF (6 atoms): 393 s on 8 vCPUs (Intel Xeon).", "ωB97X-D3(BJ) single points of a neutral and its cation, with the neutral's Hartree–Fock orbitals and G0W0 levels, in PySCF (6 atoms): 83 s on 4 vCPUs (Intel Xeon)."]}